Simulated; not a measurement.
{"material": "TaIr on β-Ga₂O₃(100)", "family": "contacts to zinc oxide and gallium oxide", "design": {"semiconductor": "beta-Ga2O3", "face": "(100)", "contact": "TaIr"}, "name": "TaIr on β-Ga₂O₃(100)", "semiconductor": "beta-Ga2O3", "semiconductor_face": "(100)", "contact": "TaIr", "contact_structure": "relaxed from COD 1523600", "contact_space_group": "Pmma", "spin": "none, so any magnetic order is left out", "terminating_element": null, "segregated_element": null, "method": "Periodic cells of alternating semiconductor and contact, each with two interfaces and its own orientation of the contact, which takes the strain. The learned potential PET-MAD chose each cell's endings and arrangement. The DFT code then relaxed all but the semiconductor's middle in r²SCAN (PAW, 480 eV). A barrier joins r²SCAN's Fermi level to the bulk's HSE06 band edges through the electrostatic potential in that middle. It and the interface energy are means of the cell's two interfaces. The interface energy is against the bulk semiconductor and the strained contact, whose strain energy is the learned potential's, at the chemical potentials given, which are in the middle of any range that is left free, and against the pure element for any added atoms. That with no reservoir has each cell at the potentials that favour it least, of those that the two crystals allow. A relaxation has settled once its forces are under 0.12 eV/Å and the next step promises under 0.03 eV, or once they are under 0.35 eV/Å and two steps have gained under 0.03 eV.", "check_against_measurements": {"summary": "This method failed its comparison with measurements on such contacts. Against published electron barriers of 28 contacts on ZnO and β-Ga₂O₃, it was 0.57 eV off (root mean square), and 0.28 eV too low on average. The difference between two contacts was 0.75 eV off, which is worse than the 0.25 eV of predicting none, as it makes barriers vary with the metal far more than measured ones do. Compounds and interface energies are unchecked. That comparison came before the search was made to favour stoichiometric faces, and a rerun of most of its cases was still worse than predicting none. The calculated gaps of ZnO and β-Ga₂O₃ are only 2.50 and 4.19 eV, against a measured 3.35 (as quoted in Allen's thesis, University of Canterbury, 2008) and 4.88 (as quoted by Mock et al., Physical Review B 96, 245205, 2017), so hole barriers are probably too low. So these values are this method's, and aren't known to be a real contact's.", "properties": {}}, "notes": ["with one cell, the barrier is that of the arrangement found, and another search could give a different one", "every interface is clean and at 0 K; the search lets the outer 3 to 4 Å of each crystal mix, which for a reactive metal can take up most or all of the contact, as that may be only 11 Å thick", "the search is short and can miss the lowest arrangement, and the barriers have no image lowering or band bending", "the k-mesh is shifted to leave out the zone's centre, so states at a band's very edge aren't sampled; a negative barrier means that the Fermi level lies in the band, and its size is rough", "in choosing the cells, any more or less O than a stoichiometric face has was priced at whichever end of the semiconductor's range of chemical potentials favours it least"], "caution": "Some of these results are doubtful; see the notes after them.", "electron_barrier_eV": 0.09, "hole_barrier_eV": 4.09, "hse06_band_gap_eV": 4.19, "interface_energy_J_per_m2": 1.2, "interface_energy_with_no_reservoir_J_per_m2": 1.21, "values_are": "means over the cells", "cells_without_a_result": 0, "barrier_standard_error_eV": 0.27, "barrier_standard_error_is": "from the 0.27 eV by which such a contact's cells usually scatter", "chemical_potentials_against_the_elements_eV": {"Ga": -2.61, "O": -1.74, "Ta": -0.64, "Ir": -0.64}, "cells": [{"contact_face": "(100)", "contact_strains_percent": [1.5, -5.6], "area_angstrom2": 52.9, "formula": "Ga48Ir24O72Ta24", "electron_barrier_eV": 0.09, "hole_barrier_eV": 4.09, "interface_energy_J_per_m2": 1.2, "k_mesh": [6, 4, 1], "largest_force_eV_per_angstrom": 0.111, "relaxation_settled": true, "thickest_mixed_layer_angstrom": 0.0, "contact_atoms": 48, "contact_atoms_over_3.6_angstrom_from_the_semiconductors": 32, "structure_from_the_learned_potential": {"lattice_angstrom": [[0.0, 5.808, 0.0], [-9.115, 0.0, 0.0], [2.305, -0.254, 38.936]], "species": ["Ta", "Ta", "Ta", "Ta", "Ir", "Ir", "Ir", "Ir", "Ir", "Ir", "Ir", "Ir", "Ta", "Ta", "Ta", "Ta", "O", "Ga", "Ga", "O", "O", "O", "O", "O", "Ga", "Ga", "Ga", "Ga", "O", "O", "O", "O", "O", "O", "Ga", "Ga", "Ga", "O", "Ga", "Ga", "Ga", "O", "O", "O", "O", "O", "O", "O", "O", "O", "O", "O", "Ga", "Ga", "Ga", "Ga", "Ga", "Ga", "O", "O", "O", "O", "O", "O", "Ga", "Ga", "Ga", "Ga", "Ga", "Ga", "O", "O", "O", "O", "O", "O", "O", "O", "O", "O", "O", "O", "Ga", "Ga", "Ga", "Ga", "Ga", "Ga", "O", "O", "O", "O", "O", "O", "Ga", "Ga", "Ga", "Ga", "Ga", "Ga", "O", "O", "O", "O", "O", "O", "O", "O", "O", "O", "O", "Ga", "Ga", "Ga", "O", "Ga", "Ga", "Ga", "O", "O", "O", "O", "O", "O", "Ga", "Ga", "Ga", "Ga", "O", "O", "O", "O", "O", "Ga", "O", "Ga", "Ta", "Ta", "Ta", "Ta", "Ir", "Ir", "Ir", "Ir", "Ir", "Ir", "Ir", "Ir", "Ta", "Ta", "Ta", "Ta", "Ta", "Ta", "Ta", "Ta", "Ir", "Ir", "Ir", "Ir", "Ta", "Ta", "Ta", "Ta", "Ir", "Ir", "Ir", "Ir"], "cartesian_positions_angstrom": [[-8.318, 4.294, -15.996], [-8.314, 1.39, -15.99], [-3.825, 4.283, -16.017], [-3.827, 1.379, -16.009], [-1.511, 0.021, -15.512], [-1.513, 2.922, -15.48], [-6.07, 0.028, -15.343], [-6.07, 2.931, -15.309], [-8.352, 0.006, -13.7], [-3.778, 0.004, -13.71], [-3.777, 2.908, -13.654], [-8.359, 2.911, -13.647], [-1.514, 1.428, -13.171], [-1.515, 4.397, -13.181], [-6.065, 4.393, -12.957], [-6.065, 1.462, -12.946], [-1.521, 1.545, -11.115], [-3.225, 2.925, -11.126], [-8.929, 2.928, -11.117], [-1.517, 4.305, -11.106], [-4.772, 1.58, -10.989], [-7.37, 1.584, -10.991], [-4.773, 4.279, -10.97], [-7.371, 4.28, -10.968], [-6.074, 2.93, -10.462], [-1.512, 0.021, -10.045], [-4.588, 0.031, -9.989], [-7.557, 0.034, -9.99], [-3.078, 2.904, -9.121], [-9.059, 2.909, -9.1], [-3.036, 0.061, -9.054], [0.01, 0.06, -9.047], [-6.072, 0.06, -8.914], [-6.065, 2.906, -8.653], [-1.518, 2.908, -8.089], [-4.435, 2.926, -7.794], [-7.694, 2.931, -7.783], [-1.508, 4.502, -7.157], [-3.005, 5.75, -7.05], [-0.025, 5.756, -7.05], [-6.066, 5.718, -7.001], [-7.638, 4.559, -6.973], [-4.508, 4.54, -6.978], [-1.512, 1.365, -7.009], [-4.492, 1.332, -6.889], [-7.641, 1.324, -6.892], [-3.001, 0.149, -5.084], [-0.034, 0.145, -5.09], [-6.079, 0.15, -5.066], [-3.038, 2.77, -4.931], [0.0, 2.77, -4.931], [-6.076, 2.77, -4.931], [-1.519, 1.561, -4.864], [-7.596, 1.561, -4.864], [-4.557, 1.561, -4.864], [-3.038, 4.38, -4.054], [0.0, 4.38, -4.054], [-6.076, 4.38, -4.054], [-1.519, 4.423, -3.02], [-7.596, 4.423, -3.02], [-4.557, 4.423, -3.02], [-1.519, 1.426, -2.931], [-7.596, 1.426, -2.931], [-4.557, 1.426, -2.931], [0.0, 1.469, -1.897], [-6.076, 1.469, -1.897], [-3.038, 1.469, -1.897], [-1.519, 4.288, -1.087], [-7.596, 4.288, -1.087], [-4.557, 4.288, -1.087], [0.0, 3.079, -1.02], [-6.076, 3.079, -1.02], [-3.038, 3.079, -1.02], [0.0, 5.69, -0.913], [-6.076, 5.69, -0.913], [-3.038, 5.69, -0.913], [-1.519, 4.504, 0.913], [-7.596, 4.504, 0.913], [-4.557, 4.504, 0.913], [-1.519, 1.308, 1.02], [-7.596, 1.308, 1.02], [-4.557, 1.308, 1.02], [0.0, 0.099, 1.087], [-6.076, 0.099, 1.087], [-3.038, 0.099, 1.087], [-1.519, 2.918, 1.897], [-7.596, 2.918, 1.897], [-4.557, 2.918, 1.897], [0.0, 2.961, 2.931], [-6.076, 2.961, 2.931], [-3.038, 2.961, 2.931], [0.0, 5.772, 3.02], [-6.076, 5.772, 3.02], [-3.038, 5.772, 3.02], [-7.596, 0.006, 4.054], [-4.557, 0.006, 4.054], [-1.519, 0.006, 4.054], [0.0, 2.826, 4.864], [-6.076, 2.826, 4.864], [-3.038, 2.826, 4.864], [-7.596, 1.616, 4.931], [-4.557, 1.616, 4.931], [-1.519, 1.616, 4.931], [-7.554, 4.235, 5.082], [-4.602, 4.232, 5.062], [-1.526, 4.241, 5.078], [-3.078, 3.065, 6.885], [-9.04, 3.067, 6.884], [-6.051, 3.035, 6.989], [-3.068, 5.648, 6.957], [-9.048, 5.654, 6.992], [-1.505, 4.484, 7.012], [-4.571, 4.452, 7.039], [-7.549, 4.443, 7.049], [-6.064, 5.7, 7.157], [-3.124, 1.461, 7.786], [-8.993, 1.473, 7.79], [-6.072, 1.497, 8.066], [-1.497, 1.486, 8.665], [-1.493, 4.331, 8.922], [-4.54, 4.333, 9.037], [-7.585, 4.332, 9.053], [-4.511, 1.484, 9.089], [-7.63, 1.491, 9.108], [-2.992, 4.368, 9.986], [-0.02, 4.365, 9.995], [-6.059, 4.363, 10.036], [-1.514, 1.464, 10.476], [-2.823, 0.116, 10.978], [-0.193, 0.117, 10.971], [-0.193, 2.808, 10.99], [-2.819, 2.815, 10.995], [-6.056, 0.084, 11.086], [-7.77, 1.468, 11.114], [-6.063, 2.836, 11.1], [-4.366, 1.47, 11.106], [-1.504, 2.932, 12.954], [-1.503, 5.814, 12.956], [-6.06, 5.789, 13.153], [-6.058, 2.95, 13.16], [-3.791, 1.466, 13.647], [-8.328, 1.47, 13.644], [-8.337, 4.375, 13.698], [-3.78, 4.372, 13.707], [-1.506, 1.482, 15.321], [-1.506, 4.387, 15.346], [-6.063, 1.47, 15.454], [-6.063, 4.377, 15.476], [-8.361, 5.834, 15.994], [-8.362, 2.931, 15.992], [-3.767, 5.83, 16.007], [-3.766, 2.926, 16.005], [-6.046, 7.517, 18.037], [-1.502, 7.518, 17.956], [-6.045, 4.611, 18.052], [-1.502, 4.614, 17.967], [-3.771, 3.182, 18.633], [-8.341, 3.155, 18.601], [-3.772, 6.09, 18.63], [-8.34, 6.063, 18.6], [-3.763, 7.672, 21.063], [0.782, 7.567, 20.975], [-3.763, 4.769, 21.05], [0.781, 4.661, 20.96], [-6.054, 3.137, 20.441], [-1.484, 3.134, 20.408], [-6.055, 6.048, 20.438], [-1.484, 6.044, 20.406]]}, "structure_relaxed_in_r2scan": {"lattice_angstrom": [[0.0, 5.808, 0.0], [-9.115, 0.0, 0.0], [2.288, -0.428, 38.884]], "species": ["Ta", "Ta", "Ta", "Ta", "Ir", "Ir", "Ir", "Ir", "Ir", "Ir", "Ir", "Ir", "Ta", "Ta", "Ta", "Ta", "O", "Ga", "Ga", "O", "O", "O", "O", "O", "Ga", "Ga", "Ga", "Ga", "O", "O", "O", "O", "O", "O", "Ga", "Ga", "Ga", "O", "Ga", "Ga", "Ga", "O", "O", "O", "O", "O", "O", "O", "O", "O", "O", "O", "Ga", "Ga", "Ga", "Ga", "Ga", "Ga", "O", "O", "O", "O", "O", "O", "Ga", "Ga", "Ga", "Ga", "Ga", "Ga", "O", "O", "O", "O", "O", "O", "O", "O", "O", "O", "O", "O", "Ga", "Ga", "Ga", "Ga", "Ga", "Ga", "O", "O", "O", "O", "O", "O", "Ga", "Ga", "Ga", "Ga", "Ga", "Ga", "O", "O", "O", "O", "O", "O", "O", "O", "O", "O", "O", "Ga", "Ga", "Ga", "O", "Ga", "Ga", "Ga", "O", "O", "O", "O", "O", "O", "Ga", "Ga", "Ga", "Ga", "O", "O", "O", "O", "O", "Ga", "O", "Ga", "Ta", "Ta", "Ta", "Ta", "Ir", "Ir", "Ir", "Ir", "Ir", "Ir", "Ir", "Ir", "Ta", "Ta", "Ta", "Ta", "Ta", "Ta", "Ta", "Ta", "Ir", "Ir", "Ir", "Ir", "Ta", "Ta", "Ta", "Ta", "Ir", "Ir", "Ir", "Ir"], "cartesian_positions_angstrom": [[-8.332, 4.303, -15.956], [-8.341, 1.393, -15.96], [-3.817, 4.286, -15.974], [-3.809, 1.378, -15.976], [-1.518, 0.005, -15.468], [-1.518, 2.916, -15.476], [-6.075, 0.028, -15.38], [-6.074, 2.91, -15.276], [-8.339, 0.014, -13.705], [-3.809, 0.008, -13.715], [-3.757, 2.911, -13.657], [-8.392, 2.916, -13.65], [-1.519, 1.43, -13.149], [-1.519, 4.393, -13.14], [-6.072, 4.356, -12.927], [-6.072, 1.486, -12.92], [-1.521, 1.532, -11.08], [-3.252, 2.92, -11.163], [-8.899, 2.92, -11.159], [-1.522, 4.309, -11.067], [-4.738, 1.561, -10.917], [-7.411, 1.562, -10.914], [-4.734, 4.29, -10.901], [-7.415, 4.289, -10.898], [-6.074, 2.924, -10.531], [-1.519, 0.02, -10.014], [-4.577, 0.026, -9.924], [-7.572, 0.026, -9.922], [-3.082, 2.907, -9.052], [-9.07, 2.907, -9.052], [-3.025, 0.047, -8.976], [-0.012, 0.047, -8.978], [-6.074, 0.052, -8.86], [-6.077, 2.906, -8.692], [-1.519, 2.912, -8.051], [-4.47, 2.918, -7.809], [-7.682, 2.917, -7.807], [-1.52, 4.488, -7.051], [-3.01, 5.74, -7.03], [-0.028, 5.738, -7.032], [-6.076, 5.698, -6.987], [-7.638, 4.525, -6.926], [-4.515, 4.525, -6.929], [-1.517, 1.362, -6.926], [-4.516, 1.326, -6.848], [-7.639, 1.323, -6.846], [-3.006, 0.16, -5.033], [-0.03, 0.159, -5.036], [-6.079, 0.16, -5.033], [-3.038, 2.77, -4.931], [0.0, 2.77, -4.931], [-6.076, 2.77, -4.931], [-1.519, 1.561, -4.864], [-7.596, 1.561, -4.864], [-4.557, 1.561, -4.864], [-3.038, 4.38, -4.054], [0.0, 4.38, -4.054], [-6.076, 4.38, -4.054], [-1.519, 4.423, -3.02], [-7.596, 4.423, -3.02], [-4.557, 4.423, -3.02], [-1.519, 1.426, -2.931], [-7.596, 1.426, -2.931], [-4.557, 1.426, -2.931], [0.0, 1.469, -1.897], [-6.076, 1.469, -1.897], [-3.038, 1.469, -1.897], [-1.519, 4.288, -1.087], [-7.596, 4.288, -1.087], [-4.557, 4.288, -1.087], [0.0, 3.079, -1.02], [-6.076, 3.079, -1.02], [-3.038, 3.079, -1.02], [0.0, 5.69, -0.913], [-6.076, 5.69, -0.913], [-3.038, 5.69, -0.913], [-1.519, 4.504, 0.913], [-7.596, 4.504, 0.913], [-4.557, 4.504, 0.913], [-1.519, 1.308, 1.02], [-7.596, 1.308, 1.02], [-4.557, 1.308, 1.02], [0.0, 0.099, 1.087], [-6.076, 0.099, 1.087], [-3.038, 0.099, 1.087], [-1.519, 2.918, 1.897], [-7.596, 2.918, 1.897], [-4.557, 2.918, 1.897], [0.0, 2.961, 2.931], [-6.076, 2.961, 2.931], [-3.038, 2.961, 2.931], [0.0, 5.772, 3.02], [-6.076, 5.772, 3.02], [-3.038, 5.772, 3.02], [-7.596, 0.006, 4.054], [-4.557, 0.006, 4.054], [-1.519, 0.006, 4.054], [0.0, 2.826, 4.864], [-6.076, 2.826, 4.864], [-3.038, 2.826, 4.864], [-7.596, 1.616, 4.931], [-4.557, 1.616, 4.931], [-1.519, 1.616, 4.931], [-7.562, 4.228, 5.036], [-4.587, 4.229, 5.038], [-1.519, 4.226, 5.03], [-3.08, 3.061, 6.845], [-9.068, 3.062, 6.849], [-6.075, 3.022, 6.934], [-3.08, 5.662, 6.919], [-9.068, 5.662, 6.928], [-1.517, 4.493, 6.985], [-4.582, 4.45, 7.035], [-7.564, 4.451, 7.035], [-6.071, 5.7, 7.056], [-3.126, 1.464, 7.796], [-9.02, 1.465, 7.8], [-6.074, 1.47, 8.056], [-1.516, 1.479, 8.674], [-1.518, 4.334, 8.861], [-4.569, 4.333, 8.984], [-7.586, 4.33, 8.985], [-4.506, 1.481, 9.048], [-7.64, 1.488, 9.054], [-3.014, 4.36, 9.93], [-0.025, 4.361, 9.931], [-6.076, 4.361, 10.021], [-1.52, 1.465, 10.506], [-2.849, 0.106, 10.897], [-0.192, 0.106, 10.899], [-0.193, 2.819, 10.917], [-2.848, 2.819, 10.918], [-6.071, 0.077, 11.069], [-7.808, 1.465, 11.16], [-6.071, 2.842, 11.081], [-4.345, 1.462, 11.162], [-1.518, 2.913, 12.935], [-1.515, 5.827, 12.938], [-6.073, 5.789, 13.15], [-6.067, 2.951, 13.157], [-3.829, 1.458, 13.659], [-8.314, 1.461, 13.651], [-8.35, 4.363, 13.703], [-3.793, 4.366, 13.714], [-1.514, 1.474, 15.312], [-1.513, 4.374, 15.368], [-6.072, 1.477, 15.462], [-6.072, 4.387, 15.463], [-8.367, 5.847, 15.978], [-8.359, 2.952, 15.977], [-3.777, 5.848, 15.999], [-3.782, 2.953, 15.991], [-6.063, 7.501, 18.018], [-1.518, 7.476, 17.949], [-6.061, 4.598, 18.014], [-1.52, 4.571, 17.941], [-3.794, 3.142, 18.597], [-8.346, 3.128, 18.575], [-3.79, 6.043, 18.606], [-8.349, 6.024, 18.571], [-3.783, 7.592, 21.004], [0.76, 7.522, 20.917], [-3.783, 4.687, 21.019], [0.761, 4.619, 20.936], [-6.063, 3.151, 20.404], [-1.518, 3.144, 20.37], [-6.078, 6.037, 20.395], [-1.504, 6.034, 20.366]]}}], "notes_on_the_results": {"notes": ["at electron barriers under 0.31 eV the Fermi level is inside r²SCAN's own conduction band, whose electrons may hold the barrier up", "the valence edge is the highest level on the k-mesh, without spin–orbit coupling, so the gap and the hole barrier may be a little over this method's converged values"]}, "run_times": ["structure search with the learned potential PET-MAD (168 atoms): 867 s on 16 vCPUs (AMD EPYC).", "r²SCAN relaxation (168 atoms): 281 s on 16 vCPUs (AMD EPYC).", "r²SCAN single point (168 atoms): 1,186 s on 16 vCPUs (AMD EPYC)."]}